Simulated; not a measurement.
{"formula": "Ta4Co5As5", "space_group": "I-4", "property": "point defect", "of": {"defect": "S on As's site", "site": ["As", "2c", 0, 0.5, 0.25]}, "method": {"name": "HSE06 supercell at one k-point, with the atoms held where r²SCAN left them after a search in PBEsol, and corrected for its size", "program": "VASP 6.6.1, with our DFT code for the band gap and the permittivities, and pydefect 0.10.1 for the correction"}, "notes": ["Only the nearest neighbours are listed, so longer bonds may be left out.", "A shallow level's depth isn't the hybrid's own, since the model takes its mass and permittivity from the study in r²SCAN. HSE06 may make the gap of a non-magnetic compound of Co far too wide, as it does pyrite's by over 1 eV, so levels may lie nearer one edge or both than is given.", "The remaining notes are on the crystal's structure and ground state.", "The gap in r²SCAN is typically 20 to 30% too narrow, by our tests."], "caution": "Some of these results are doubtful; see the notes after them.", "values": {"host_band_gap_eV": 1.89, "stable_charges": [1, 0], "transition_levels": [{"charges": "+1/0", "above_valence_band_eV": 1.83, "below_conduction_band_eV": 0.05, "kind": "shallow donor"}]}, "structure": {"cell": {"a": 8.854, "c": 5.656}, "sites": [["Ta", "8g", 0.0979, 0.2003, 0.2517], ["Co", "2a", 0, 0, 0], ["Co", "8g", 0.1061, 0.7095, 0.4876], ["As", "2c", 0, 0.5, 0.25], ["As", "8g", 0.0946, 0.2124, 0.7512]], "relaxed_in": "r²SCAN", "starting_structure": "a calculated one from the Open Quantum Materials Database"}, "ground_state": {"method": "r²SCAN", "program": "our DFT code", "energy_above_hull_meV_per_atom": 0, "magnetic_order": "none"}, "notes_on_the_results": {"notes": ["Charges from +1 to −1 were calculated, in a supercell of 56 atoms whose images lie 10.5 Å apart. There, at one mean-value k-point, away from Γ, VASP relaxed eleven defect structures with PBEsol, and then, with r²SCAN, the best at each charge that the defect held. A relaxation stops, often at its first step in the second functional, once it is predicted to gain under 4 meV more in the first or 8 meV in the second, and that gain is counted. One that runs out of steps may have up to 50 meV left. The size correction (after Kumagai and Oba) uses a static permittivity of 25. Of two sites it is on the one that is lowest at a charge of +1, by 0.30 eV in PBEsol. Its other charges were started only there, and on another site its levels may differ.", "VASP then ran HSE06 on two of the defect's structures and on the perfect cell, with the atoms held. Those are the states that were stable in r²SCAN or might become so, and the hybrid hasn't tested any other charge. The valence-band top is the perfect cell's highest level, moved by r²SCAN's step from its k-point to the true top, and the gap of 1.9 eV is HSE06's by our DFT code. These values leave out spin–orbit coupling, which narrows the ground state's gap by 0.02 eV.", "As the Fermi level rises through the gap, the defect's charge goes from +1 to 0. (+1/0) is shallow: no deeper state of its electron was found, and a hydrogen-like model with a calculated band mass of 2.3 free-electron masses binds it by roughly 0.051 eV. No negative state was found to be stable in the gap.", "Counting from the valence-band top, the study from r²SCAN's energies, in the same gap, has (+1/0) shallow, about 0.051 eV from the conduction-band bottom by a hydrogen-like model.", "At a charge of +1, it has 4 Co at 2.42 Å and 4 Ta at 2.79 Å, where As had 4 Co at 2.48 Å and 4 Ta at 2.79 Å.", "In HSE06 some of the charge is in a band at a charge of 0, so that state is left out.", "This method can miss carriers that trap themselves on low-spin Co in its oxides, so it may miss one on Co here, and a shallow level may in truth be deep. At a charge of −1 the extra electrons spread widely from each of the search's usual starting structures that settled in PBEsol, whose conduction band lies too low. So four distorted starting structures were relaxed again at a k-point where that band lies 0.22 eV higher. None gave a settled structure with those electrons localised in the gap. A DX centre isn't ruled out.", "These further numbers aren't settled. A state at a charge of 0 isn't counted, since some of the charge is in a band. If it is counted, then by HSE06's own states, at +1 and 0, (+1/0) lies 0.26 eV below the conduction-band bottom. The energy of so spread an electron depends on the cell. At its one k-point, the perfect crystal's lowest empty level lies 0.05 eV above the conduction-band bottom, and the electron gains up to 0.15 eV by exchange with itself."], "on_the_method": {"known_error": "Twenty donors' levels were 0.13 eV from measured ones on average, but the eight deeper than 0.1 eV were 0.3 off and the worst 1.2."}}, "run_times": {"this_property": ["Our DFT code, r²SCAN single point (14 atoms, 45 k-points): 15 s on 4 vCPUs (AMD EPYC).", "Our DFT code, HSE06 single point with band energies (14 atoms, 81 k-points, bands at 7 k-points): 3.9 min on 16 vCPUs (AMD EPYC).", "Our DFT code, r²SCAN single point with band energies (14 atoms, 5×5×5 k-mesh, bands at 4 k-points): 26 s on 4 vCPUs (AMD EPYC).", "Our DFT code, r²SCAN DFPT Γ-point phonons, permittivity and Born charges with their ground state (14 atoms, 96 k-points, further k-points of its own for the field's response): 77 s on 16 vCPUs (AMD EPYC).", "pydefect, finite-size charge corrections, 11 runs: 3 to 4 s each on 4 vCPUs (AMD EPYC), summing to 35 s.", "Its runs, timed or not, include those on the perfect crystal, and the semilocal search for the defect's structures."]}}